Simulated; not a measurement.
{"formula": "Hf6RuN", "space_group": "P-1", "property": "electric field gradients and quadrupole couplings", "method": {"name": "r²SCAN", "program": "dft", "known_error": "In our tests on 74 crystals, 83 quadrupole couplings of various elements lay typically 10% from the measured ones, and within 25% four times in five, though small ones can be far off."}, "notes": ["The gradients are for atoms at rest. Vzz is the tensor's principal value of largest size. A coupling is the size of eQVzz/h, for the isotope's tabulated quadrupole moment Q (Stone, IAEA, INDC(NDS)-0833, 2021). A site's number counts its element's sites in the structure's order.", "Spin–orbit coupling is left out, which can move the gradients at and beside Hf. In our tests it moved some heavy elements' by next to nothing, and Bi's in Bi₂Se₃ by over half."], "caution": "Some of these results are doubtful; see the notes after them.", "values": {"sites": {"Hf1": {"Vzz_1e21_V_per_m2": -30.4, "asymmetry": 0.36, "isotope": "177Hf", "quadrupole_coupling_size_MHz": 2474, "highest_NQR_line_MHz": 523}, "Hf2": {"Vzz_1e21_V_per_m2": -20.2, "asymmetry": 0.34, "isotope": "177Hf", "quadrupole_coupling_size_MHz": 1642, "highest_NQR_line_MHz": 348}, "Hf3": {"Vzz_1e21_V_per_m2": 8.66, "asymmetry": 0.43, "isotope": "177Hf", "quadrupole_coupling_size_MHz": 706, "highest_NQR_line_MHz": 148}, "Ru": {"Vzz_1e21_V_per_m2": 13.6, "asymmetry": 0.11, "isotope": "101Ru", "quadrupole_coupling_size_MHz": 151, "highest_NQR_line_MHz": 45.1}, "N": {"Vzz_1e21_V_per_m2": -1.66, "asymmetry": 0.8, "Vzz_axis": "towards a neighbouring Hf", "isotope": "14N", "quadrupole_coupling_size_MHz": 0.82, "highest_NQR_line_MHz": 0.779}}}, "structure": {"cell": {"a": 5.004, "b": 5.671, "c": 5.788, "alpha": 97.03, "beta": 113.79, "gamma": 91.38}, "sites": [["Hf", "2i", 0.1102, 0.6366, 0.2394], ["Hf", "2i", 0.2598, 0.1712, 0.5159], ["Hf", "2i", 0.4379, 0.7106, 0.8418], ["Ru", "1a", 0, 0, 0], ["N", "1h", 0.5, 0.5, 0.5]], "relaxed_in": "r²SCAN", "starting_structure": "a calculated one from the Alexandria database"}, "ground_state": {"method": "r²SCAN", "program": "dft", "energy_above_hull_meV_per_atom": 94, "magnetic_order": "none"}, "notes_on_the_results": {"notes": ["By Löwdin's projections, N's p orbital along the axis of Vzz holds 1.43 electrons, and the two across it 1.39 each on average. These counts move charge from anions to cations, so they compare only between sites with like neighbours, and to about 0.03 electron. In our tests an imbalance of under 0.2 electron followed the gradient poorly.", "At Hf1, Hf2, Hf3 and Ru, a coarser mesh of k-points may change the gradient by up to a quarter, or by 0.04 × 10²¹ V/m² where it is small."]}, "run_times": {"this_property": ["r²SCAN single point with electric field gradients, 2 runs (8 atoms): 67 s (1,452 k-points) and 2.6 min (3,024 k-points) on 16 vCPUs (Intel Xeon).", "r²SCAN single point (8 atoms, 640 k-points): 81 s on 16 vCPUs (Intel Xeon).", "Together these used 81 vCPU-minutes."]}}